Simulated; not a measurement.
{"formula": "Ti4CoC2", "space_group": "Cmcm", "property": "orbital make-up of the electronic states", "method": {"name": "r²SCAN, with Löwdin's projections of the states", "program": "our DFT code", "known_error": "In our tests on 61 crystals, our DFT code and VASP agreed within 0.05 eV on a centre and 1 point on a share nine times in ten, but another choice of orbitals often changes a share by 10 to 60% of itself, and typically moves a centre by 0.1 eV, or by 0.3 for an early metal's d and 0.7 for a metal's p."}, "notes": ["Our DFT code projects the states on free atoms' orbitals, made orthogonal by Löwdin's method, and our own script averages over energy, so counts and shares are approximate.", "A shell's centre is the mean energy of the middle 80% of its filled states, over all its element's atoms, and its marks are the means around their 10% and 90% points. Its count includes its share of the bonds, so a formally empty shell has one too.", "Energies are from the Fermi level, and states are counted down to −12 eV, or −17 for Ti 3d and C 2p. A shell may have gaps between its marks, so its centre is a mean and needn't be a level. Weight in a distant band can pull a mark far out, and the centre too.", "Densities of states are of both spins, and are converged to about 5%, except beside narrow peaks and in dips. Those at the Fermi level are averaged over about 0.1 eV, so beside a steep edge they take in its tail.", "The rest of the states lies in shells that aren't named, such as most elements' outer s, or in no orbital, as between the atoms. Most metals' empty p shells aren't projected on, so their neighbours' counts and shares take in part of that weight.", "The remaining notes are on the crystal's structure and ground state.", "r²SCAN puts the magnetic metals Cr, Fe and Co too low in energy beside many of their compounds, so one that has been made can seem unstable, most of all where that element is among its competing phases.", "r²SCAN can give a metal moments that are too large, or that the real one lacks, and can choose the wrong order."], "structure": {"cell": {"a": 3.055, "b": 10.223, "c": 11.004}, "sites": [["Ti", "4a", 0, 0, 0], ["Ti", "4c", 0, 0.4372, 0.25], ["Ti", "8f", 0, 0.269, 0.6088], ["Co", "4c", 0, 0.114, 0.25], ["C", "8f", 0, 0.3656, 0.0613]], "relaxed_in": "r²SCAN", "starting_structure": "a calculated one from the Alexandria database"}, "values": {"filled_shells": {"Ti 3d": {"electrons_per_atom": 2.8, "centre_eV": -2.14, "lower_mark_eV": -5.6, "upper_mark_eV": -0.4}, "Co 3d": {"electrons_per_atom": 7.9, "centre_eV": -2.04, "lower_mark_eV": -3.0, "upper_mark_eV": -1.1}, "C 2p": {"electrons_per_atom": 3.4, "centre_eV": -3.15, "lower_mark_eV": -4.7, "upper_mark_eV": -1.6}}, "states_at_the_fermi_level_per_eV_per_atom": 0.39, "mean_states_per_eV_per_atom_in_ranges_from_the_fermi_level": {"−1.5 to 0 eV": 0.66, "−0.3 to 0 eV": 0.51, "0 to 0.3 eV": 0.39, "0 to 1.5 eV": 0.57}, "shares_at_the_fermi_level_percent": {"Ti 3d": 69, "Co 3d": 13, "C 2p": 5, "the rest": 13}, "states_at_the_fermi_level_per_eV_per_atom_of_its_element": {"Ti 3d": 0.47, "Co 3d": 0.36, "C 2p": 0.065}}, "ground_state": {"method": "r²SCAN", "program": "our DFT code", "energy_above_hull_meV_per_atom": 94, "magnetic_order": "antiferromagnetic"}, "notes_on_the_results": {"notes": ["Within 1.5 eV of the Fermi level the density of states, per eV and atom and averaged over about 0.1 eV, is highest (1.01) at the lower end of that range. Within 1.5 eV of the Fermi level it is lowest (0.38) at +0.10 eV."]}, "run_times": {"this_property": ["Our DFT code, r²SCAN single point with density of states (28 atoms, 192 k-points, 882-point k-mesh for the density of states, spin-polarised): 4.7 min on 16 vCPUs (Intel Xeon)."]}}